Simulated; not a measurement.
{"material": "amorphous Zr₅₃Sr₄₇ oxynitride with 17% N", "family": "amorphous high-κ oxides", "design": {"base": "Zr", "second": "Sr", "second_percent": 47, "third": null, "third_percent": 0, "fourth": null, "fourth_percent": 0, "nitrogen": 17}, "nominal_atomic_percent": {"N": 9.95, "O": 48.56, "Sr": 19.5, "Zr": 21.99}, "method": "One cell of this glass, which learned potentials quenched from the melt and DFT then relaxed. One cell's values scatter about the glass's. Springs kept the hot anions from pairing. So fast a quench leaves more disorder than a real glass has, and the composition may really crystallise or unmix. VASP then calculated the cells in r²SCAN+rVV10 at one k-point, without spin. A learned potential proposes how the ions follow a strain or a field, and directions in which it slides are pinned. That can leave one cell's modulus a fifth too high. The moduli are Voigt's averages, an upper bound. Neighbours are counted within 1.32 times the cation's usual distance to its three nearest anions, and their means are over the cations. The mean bond length averages each kind of bond's median. The formation energy is from the elements' crystals and molecules, with no correction. The electrons' responses are plain r²SCAN's. The spectrum is of independent electrons on a finer mesh, with the empty bands raised by HSE06's shift. Tauc's line is fitted where α is 30,000 to 200,000 per cm, and no gap is given where it ends well below the cells' lowest transitions. The index is at 633 nm, from ε∞ in a finite field, with that spectrum's dispersion.", "check_against_measurements": {"summary": "Against measurements on dense films and bulk glasses of oxides and oxynitrides, this method's mean error, and its root-mean-square error in a change, were: density 1% low and 5% (45 cases); Young's modulus 18% low and 21% (29 cases); index 1% high and 3% (34 cases); dielectric constant κ 3% low and 37% (76 cases); Tauc gap 13% low and 23% (31 cases, and 1 with no value). Over amorphous materials of all sorts, they were 1% high and 2% for 50 bond lengths, and 1% high and 13% for 53 coordination numbers. No formation energy or thermal conductivity was compared.", "properties": {"density": {"bar": "met", "least_change_taken_as_resolved": "12%"}, "Young's modulus": {"bar": "missed, with an error in a change of 21% (23% among films), against a bar of 11% and 64% for predicting no change", "least_change_taken_as_resolved": "26%"}, "refractive index": {"bar": "missed, with an error in a change of 4.1% among films, against a bar of 3.5% and 19% for predicting no change", "least_change_taken_as_resolved": "7%"}, "dielectric constant κ": {"bar": "missed, with an error in a change of 37% (45% among films), against a bar of 15% and 90% for predicting no change", "least_change_taken_as_resolved": "57%"}, "Tauc gap": {"bar": "missed, with an error in a change of 23%, against a bar of 9% and 39% for predicting no change", "least_change_taken_as_resolved": "26%"}, "mean bond length": {"bar": "missed, with an error in a change of 2.7% among films, against a bar of 2% and 22% for predicting no change", "least_change_taken_as_resolved": "4%"}, "mean coordination number": {"bar": "missed, with an error in a change of 13% (15% among films), against a bar of 10% and 69% for predicting no change", "least_change_taken_as_resolved": "17%"}}}, "known_limit": "In the comparison with measurements, five of nine films with much La or Zr had a calculated κ of 1.6 to 1.8 times the measured one, though two of LaLuO₃ had a third too little. So a rise in κ that comes from adding either may not be real.", "atoms_in_the_cell": {"N": 10, "O": 49, "Sr": 20, "Zr": 22}, "density_g_per_cm3": 4.64, "youngs_modulus_gpa": 64.375, "mean_coordination": 5.667, "mean_bond_length_angstrom": 2.346, "formation_energy_ev_per_atom": -3.068, "static_dielectric_constant": 16.502, "refractive_index": 2.021, "tauc_gap_ev": 4.017, "bulk_modulus_gpa": 63.041, "shear_modulus_gpa": 24.205, "electronic_dielectric_constant": 3.906, "hse06_gap_between_levels_at_gamma_ev": 3.446, "failures": [], "structure_from_the_learned_potential": {"cubic_cell_side_angstrom": 11.905, "positions_angstrom": {"N": [[9.286, 7.428, 0.39], [7.917, 11.372, 9.139], [7.555, 2.689, 9.382], [2.014, 3.871, 4.198], [2.582, 6.424, 2.669], [9.588, 7.129, 6.451], [9.825, 1.287, 7.045], [1.549, 11.882, 11.338], [7.036, 4.95, 11.553], [11.734, 5.722, 2.425]], "O": [[5.168, 9.006, 7.83], [8.143, 1.72, 3.33], [10.852, 11.719, 1.477], [3.161, 6.319, 11.851], [0.498, 11.056, 8.02], [2.653, 9.088, 0.499], [11.704, 9.856, 5.181], [9.011, 1.891, 0.513], [7.452, 11.193, 1.521], [11.382, 8.759, 2.47], [10.874, 9.121, 10.237], [9.989, 4.302, 7.943], [5.822, 2.112, 11.791], [4.457, 4.213, 1.667], [3.364, 11.226, 8.855], [6.306, 0.949, 6.959], [5.67, 7.03, 0.954], [6.469, 8.545, 10.584], [1.216, 3.89, 0.168], [2.923, 7.348, 8.574], [5.301, 3.573, 4.227], [0.63, 1.597, 6.92], [4.573, 11.125, 0.194], [8.608, 6.91, 9.691], [0.261, 6.857, 11.629], [11.686, 6.793, 8.794], [7.843, 4.322, 5.801], [0.707, 6.7, 5.77], [5.979, 6.36, 7.333], [7.627, 9.323, 5.579], [10.755, 4.791, 5.2], [3.162, 1.077, 1.884], [0.644, 4.295, 7.828], [11.44, 1.562, 9.698], [9.083, 5.32, 2.963], [9.384, 10.849, 3.646], [4.036, 5.923, 5.365], [2.578, 2.144, 9.242], [9.114, 7.799, 3.779], [6.742, 6.196, 4.288], [5.653, 0.277, 4.365], [4.321, 8.86, 3.021], [3.005, 8.896, 6.134], [3.451, 1.262, 5.797], [11.512, 0.624, 4.432], [9.849, 10.39, 6.941], [5.043, 3.476, 6.927], [4.16, 4.243, 10.324], [1.501, 10.813, 2.702]], "Sr": [[1.961, 8.617, 4.055], [7.809, 11.65, 5.239], [7.803, 4.99, 8.458], [7.507, 8.771, 8.181], [1.928, 5.446, 9.722], [11.553, 1.841, 0.13], [4.03, 9.192, 10.086], [5.542, 0.756, 2.007], [7.061, 4.173, 2.579], [10.319, 11.189, 9.382], [4.292, 10.902, 6.661], [6.708, 8.557, 3.4], [6.763, 10.862, 11.203], [0.245, 9.487, 0.292], [4.988, 2.274, 9.076], [0.919, 8.686, 7.521], [3.129, 2.438, 11.785], [1.918, 1.291, 3.895], [9.739, 2.669, 4.884], [2.481, 3.245, 6.835]], "Zr": [[5.853, 5.051, 5.837], [5.245, 1.882, 5.455], [11.344, 11.796, 6.377], [2.751, 11.219, 0.949], [1.745, 0.356, 9.292], [0.581, 5.351, 4.244], [11.139, 5.777, 7.132], [10.501, 7.275, 10.435], [7.967, 1.131, 8.15], [7.545, 2.904, 11.331], [4.919, 5.143, 11.875], [11.219, 2.642, 8.067], [4.146, 7.525, 7.063], [3.624, 4.848, 3.556], [8.93, 0.39, 2.033], [7.473, 7.048, 11.467], [1.287, 5.681, 1.002], [9.606, 8.949, 5.498], [8.753, 5.939, 4.843], [10.176, 7.052, 2.182], [11.407, 10.711, 3.251], [3.799, 7.758, 1.504]]}}, "structure_relaxed_by_dft": {"cubic_cell_side_angstrom": 11.879, "positions_angstrom": {"N": [[9.242, 7.493, 0.386], [7.891, 11.343, 9.098], [7.525, 2.7, 9.365], [2.003, 3.851, 4.18], [2.542, 6.412, 2.694], [9.538, 7.104, 6.46], [9.814, 1.27, 7.039], [1.541, 11.871, 11.342], [7.022, 4.904, 11.632], [11.699, 5.665, 2.403]], "O": [[5.155, 8.975, 7.842], [8.132, 1.681, 3.336], [10.815, 11.631, 1.447], [3.144, 6.344, 11.816], [0.556, 11.095, 7.978], [2.554, 9.052, 0.564], [11.694, 9.851, 5.174], [8.985, 1.815, 0.496], [7.418, 11.105, 1.544], [11.388, 8.718, 2.474], [10.868, 9.122, 10.139], [9.981, 4.275, 7.891], [5.806, 1.967, 11.735], [4.414, 4.19, 1.631], [3.437, 11.263, 8.902], [6.295, 0.966, 6.94], [5.645, 7.048, 0.956], [6.441, 8.544, 10.565], [1.217, 3.909, 0.114], [2.913, 7.31, 8.571], [5.294, 3.559, 4.191], [0.606, 1.664, 6.749], [4.553, 10.984, 0.295], [8.563, 6.866, 9.688], [0.193, 6.865, 11.629], [11.666, 6.772, 8.778], [7.833, 4.301, 5.761], [0.702, 6.74, 5.752], [5.978, 6.348, 7.304], [7.62, 9.311, 5.565], [10.749, 4.821, 5.154], [3.152, 1.072, 1.907], [0.668, 4.31, 7.781], [11.467, 1.561, 9.652], [9.065, 5.315, 2.922], [9.351, 10.779, 3.642], [4.006, 5.895, 5.363], [2.547, 2.181, 9.215], [9.13, 7.778, 3.77], [6.738, 6.199, 4.266], [5.635, 0.235, 4.391], [4.304, 8.854, 3.044], [2.99, 8.9, 6.163], [3.437, 1.256, 5.807], [11.422, 0.63, 4.373], [9.871, 10.352, 6.946], [5.049, 3.466, 6.904], [4.187, 4.232, 10.295], [1.501, 10.809, 2.75]], "Sr": [[1.96, 8.617, 4.082], [7.804, 11.636, 5.24], [7.798, 4.964, 8.415], [7.497, 8.754, 8.169], [1.931, 5.377, 9.695], [11.538, 1.832, 0.124], [4.019, 9.141, 10.089], [5.516, 0.695, 2.036], [7.056, 4.182, 2.539], [10.296, 11.196, 9.335], [4.319, 10.877, 6.67], [6.721, 8.588, 3.363], [6.716, 10.882, 11.177], [0.179, 9.507, 0.279], [4.961, 2.228, 9.04], [0.919, 8.686, 7.54], [3.141, 2.444, 11.797], [1.888, 1.279, 3.927], [9.761, 2.674, 4.854], [2.497, 3.286, 6.77]], "Zr": [[5.849, 5.045, 5.806], [5.229, 1.879, 5.435], [11.339, 11.781, 6.339], [2.724, 11.176, 1.0], [1.768, 0.371, 9.304], [0.629, 5.386, 4.21], [11.134, 5.777, 7.098], [10.462, 7.278, 10.386], [7.947, 1.141, 8.13], [7.506, 2.849, 11.322], [4.897, 5.168, 11.846], [11.233, 2.646, 8.013], [4.133, 7.498, 7.054], [3.611, 4.824, 3.533], [8.903, 0.338, 2.035], [7.441, 7.045, 11.457], [1.273, 5.692, 0.98], [9.594, 8.927, 5.5], [8.749, 5.928, 4.824], [10.162, 7.024, 2.15], [11.374, 10.662, 3.241], [3.769, 7.762, 1.528]]}}, "run_times": ["melt and quench on the learned potential PET-MAD-S 1.6 (with VASP's single points, to correct its pressure), 6 runs (99 to 101 atoms): 7,307 to 9,770 s each on 4 vCPUs (AMD EPYC).", "r²SCAN+rVV10 relaxation in VASP, 6 runs (99 to 101 atoms): 874 to 2,184 s each on 16 vCPUs (AMD EPYC, Intel Xeon).", "r²SCAN response to a field in VASP, 4 runs (99 to 101 atoms): 1,219 to 2,799 s each on 16 vCPUs (AMD EPYC, Intel Xeon).", "r²SCAN+rVV10 force constants in VASP, 4 runs (99 to 101 atoms): 681 to 936 s each on 16 vCPUs (AMD EPYC, Intel Xeon).", "r²SCAN+rVV10 elastic constants in VASP, 6 runs (99 to 101 atoms): 922 to 2,105 s each on 16 vCPUs (AMD EPYC, Intel Xeon).", "HSE06 levels in VASP, 4 runs (99 to 101 atoms): 349 to 664 s each on 16 vCPUs (AMD EPYC, Intel Xeon).", "r²SCAN optical spectrum in VASP, 4 runs (99 to 101 atoms): 1,043 to 1,577 s each on 16 vCPUs (AMD EPYC, Intel Xeon)."]}